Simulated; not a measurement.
{"subject": "Diffusion of one W adatom on Ru(0001) with Ga in a quarter of its top layer", "series": ["Adatoms on Ru(0001) with Ga in a quarter of its top layer, in which the adatom changes", "W adatoms on Ru(0001), with a solute in a quarter of its top layer, in which the solute changes"], "substrate": "The cell has Ga₄Ru₆₀ and one adatom, in 10.76 × 10.76 Å at 60°, and is 21.9 Å high. It was cut from the hcp crystal (a = 2.691 Å in PBEsol, and r²SCAN+rVV10's c/a of 1.577), with close-packed rows along x, and its lowest 32 atoms are held. The added element's arrangement is a chosen model, p(2×2), and wasn't compared with others, such as mixed, clustered or misfitted ones. The clean slab was relaxed in each semilocal method, also from one random shake, which found nothing lower by over 0.02 eV. No other reconstruction was tried, whatever the real face does.", "method": {"PBEsol": "Plane-wave PAW in the DFT code, with a cutoff of 420 eV (the middle of a smooth one), 3 × 3 k-points centred on Γ, Gaussian smearing of 0.15 eV extrapolated to zero, and a dipole correction. Spin is collinear, with a free moment. Each site and saddle is converged to 0.03 eV/Å on DFT's own forces, and each saddle's DFT curvature along its path is negative or nearly zero, unless a doubt says otherwise. Forces had an SCF tolerance of 1e-6 eV an atom, which is looser than the default. Each energy had the default, and the program's search for lower electronic states. In a magnetic slab that search keeps the order of the slab's moments.", "r²SCAN+rVV10": "Converged in the same way at its own lattice constant (+0.2%), with a cutoff of 450 eV. Its points began at PBEsol's, and it had no search of its own for other sites or paths.", "RPBE": "Converged in the same way at its own lattice constant (+1.6%), with a cutoff of 420 eV. Its points began at PBEsol's, and it had no search of its own for other sites or paths.", "search": "The learned potential PET-MAD-S v1.6.0 and then PET-OMAD-S v1.0.0, corrected to this case's 19 PBEsol points, proposed the structures. From 9 unlike places it found 2 sites and traced 1 path between sites, and 1 exchange with one surface atom, of which DFT followed the lowest if it came within about 0.6 eV of the hops. Every energy here is DFT's, but which sites a saddle joins, and the stability of each point in other directions, rest on that corrected potential. An exchange that DFT didn't follow can still end far below the adatom's lowest site.", "left_out": "The energies have no zero-point or thermal part, and no spin–orbit coupling. The cell is neutral, and the surface has no defects but those named."}, "known_errors": ["No measurement on a strained, capped, alloyed or partly covered metal was compared. Against 87 measured barriers on flat faces, mostly of metals, r²SCAN+rVV10's median error is 26% (0.08 eV), more often too high than too low, which misses our mark of 20%. Between cases that share an adatom or a substrate and differ by over 0.1 eV, it has the right order in 169 of 186 pairs, with a mean error of 47% of the mean difference. The measurements have errors too, and those of different laboratories sometimes differ severalfold. On the 67 that all three have, the median errors are 25% in r²SCAN+rVV10, 26% in PBEsol and 19% in RPBE.", "Against 26 measured adsorption energies of metal atoms, nearly all on metals, r²SCAN+rVV10's median error is 26% (0.53 eV; always guessing the measured median gives 15%), and it binds too strongly in 21. That misses our mark of 10%.", "A harder search from other starts, begun on another potential, was made for 24 random cases of this sort. It changed none of 31 barriers by over 0.03 eV, and 2 more had a value in only one of the searches. Rearranged structures are only met by chance, and it met one over 0.1 eV below the usual search's lowest in 1 of those cases. In one its lowest site was 1.6 eV (20%) higher.", "In 15 random cases on flat metals, two more layers with a finer k-mesh and more vacuum changed barriers by a mean of 0.01 eV (2% of their mean size) and at most 0.03 eV, and adsorption energies by a mean of 0.04 eV (1% or less of their mean size) and at most 0.14 eV. In 1 case the larger cell gave no barrier. In one more the two cells' lowest sites were unlike structures, 2.8 eV apart.", "In 11 random cases on flat metals, a wider cell changed barriers by a mean of 0.01 eV (3% of their mean size) and at most 0.07 eV, and adsorption energies by a mean of 0.04 eV (1% of their mean size) and at most 0.11 eV. In one more the two cells' lowest sites were unlike structures, 1.1 eV apart."], "meanings": "An adsorption energy is from the clean slab and the free atom, and is negative where the atom binds. A barrier for hopping is the highest saddle on the lowest route that was found from the adatom's lowest site to a copy of it, less that site's energy. A structure counts as rearranged, and not as a site, if an atom of the slab has left its place, or if the adatom lies over 2 Å below where it would touch the slab from above (by covalent radii).", "doubts": ["Some of these results are doubtful; see the notes after them."], "energies_eV": {"barrier for hopping, in the easiest direction": {"PBEsol": 1.422, "r²SCAN+rVV10": 1.385, "RPBE": 1.332}, "adsorption energy": {"PBEsol": -7.465, "r²SCAN+rVV10": -6.428, "RPBE": -6.126}}, "agreement_between_methods": ["The barrier for hopping spans 0.090 eV among these 3 methods, or 7% of their mean size.", "The adsorption energy spans 1.339 eV among these 3 methods, or 20% of their mean size.", "They agree on the sign of each energy that more than one of them gives."], "rates_per_second": {"about": "At 25, 100, 250 and 400 °C, for crossing one copy of that saddle from the site that its barrier counts from, by transition-state theory with no tunnelling or recrossing. Every method takes PBEsol's prefactors, which treat the adatom alone, on a held slab, as a quantum harmonic oscillator. The prefactors haven't been checked against measurements, and an error of 0.1 eV in a barrier changes a rate 49-fold at 25 °C and 5.6-fold at 400 °C.", "hopping, in the easiest direction": {"prefactor": "2.9e12, 2.9e12, 2.9e12, 2.9e12 (from vibrations of 3.2, 3.2 and 5.8 THz at the site, and 3.6 and 5.6 THz across the saddle)", "PBEsol": "2.7e-12, 1.8e-7, 5.8e-2, 6.6e1", "r²SCAN+rVV10": "1.1e-11, 5.8e-7, 1.3e-1, 1.2e2", "RPBE": "9.0e-11, 3.0e-6, 4.3e-1, 3.1e2", "fastest_over_slowest": "33, 16, 7.4, 4.7"}}, "routes_in_PBEsol": {"barrier for hopping, in the easiest direction": "Routes of this height span the whole plane. On the corrected potential one of them has 2 moves, of 3.1 and 3.1 Å, and advances by (2.7, 4.7) Å."}, "sites_and_saddles_in_PBEsol": {"lowest site": {"place": "an hcp hollow (above an atom of the second layer)", "nearest_neighbours_A": "3 Ru at 2.33", "height_over_the_clean_slab's_outermost_atom_A": 1.44, "most_displaced_atom_of_the_slab": "Ru, by 0.17 Å", "adatom's_Bader_charge_e": 0.47, "adatom's_Hirshfeld_moment_muB": 0.0, "change_in_the_work_function_eV": -0.57, "atoms_around_the_adatom_A": "W 0.00 0.00 0.00; Ru 1.46 -0.84 -1.60; Ru -1.46 -0.84 -1.60; Ru 0.00 1.69 -1.60; Ga 0.00 -3.14 -1.44; Ga 2.72 1.57 -1.44; Ga -2.72 1.57 -1.44; Ru 0.00 0.00 -3.76"}, "saddle of the hop": {"energy_over_the_lowest_site_eV": 1.422, "place": "0.3 Å from a bridge", "nearest_neighbours_A": "1 Ru at 2.21, 1 Ru at 2.40", "height_over_the_clean_slab's_outermost_atom_A": 1.42, "most_displaced_atom_of_the_slab": "Ga, by 0.41 Å", "adatom's_Bader_charge_e": 0.38, "adatom's_Hirshfeld_moment_muB": 0.0, "change_in_the_work_function_eV": -0.54, "adatom's_rough_share_of_the_motion_along_the_path": 0.7, "atoms_around_the_adatom_A": "W 0.00 0.00 0.00; Ru 0.50 -1.37 -1.66; Ru 1.53 1.14 -1.45; Ga -1.19 1.52 -1.56; Ru -2.18 -0.97 -1.57; Ru 3.16 -1.10 -1.67; Ru -0.97 -0.35 -3.74; Ru 0.43 3.65 -1.66; Ru -0.97 -3.55 -1.65; Ga 1.77 -3.48 -1.32; Ru 1.73 -0.34 -3.75"}, "other site 1": {"energy_over_the_lowest_site_eV": 0.306, "place": "an fcc hollow (above no atom of the second layer)", "nearest_neighbours_A": "3 Ru at 2.32", "height_over_the_clean_slab's_outermost_atom_A": 1.47, "most_displaced_atom_of_the_slab": "Ru, by 0.23 Å", "adatom's_Bader_charge_e": 0.48, "adatom's_Hirshfeld_moment_muB": 0.0, "change_in_the_work_function_eV": -0.52, "atoms_around_the_adatom_A": "W 0.00 0.00 0.00; Ru 1.49 0.86 -1.55; Ru 0.00 -1.72 -1.55; Ru -1.49 0.86 -1.55; Ga 2.70 -1.56 -1.47; Ga 0.00 3.12 -1.47; Ga -2.70 -1.56 -1.47; Ru 1.34 -0.77 -3.79; Ru 0.00 1.54 -3.79; Ru -1.34 -0.77 -3.79"}}, "clean_surface": {"work_function_eV": {"PBEsol": 4.93, "r²SCAN+rVV10": 4.92, "RPBE": 4.63}, "top_layer's_d_band_centre_from_the_Fermi_level_eV": {"PBEsol": {"Ru": -1.41}}, "largest_Hirshfeld_moment_of_an_atom_muB": {"PBEsol": 0.0, "r²SCAN+rVV10": 0.68, "RPBE": 0.0}}, "free_atom": {"moment_muB": {"PBEsol": 6.0, "r²SCAN+rVV10": 6.0, "RPBE": 6.0}, "note": "Each is that method's lowest state, while the real atom has 4 unpaired electrons (by ASE's table)."}, "notes_on_the_results": {"doubts": ["The clean slab is magnetic in r²SCAN+rVV10 (up to 0.68 μB on an atom), but not in PBEsol and RPBE. That magnetism may be an error of the functional, which its values then carry."]}, "run_times": ["r²SCAN+rVV10 relaxation of a bulk metal in the DFT code (2 atoms): 12 s on 8 vCPUs (AMD EPYC).", "r²SCAN+rVV10 relaxation of a clean slab (64 atoms): 1,006 s on 16 vCPUs (AMD EPYC).", "PBEsol relaxation of a bulk metal in the DFT code (2 atoms): 8 s on 8 vCPUs (AMD EPYC).", "PBEsol relaxation of a clean slab, 2 runs (64 atoms): 69 to 220 s each on 16 vCPUs (AMD EPYC).", "search for sites and paths on the learned potential PET-MAD-S v1.6.0 (65 atoms): 250 s on 8 vCPUs (Intel Xeon).", "PBEsol single points that steer the search in the DFT code, 6 runs (65 atoms): 14 to 21 s each on one H100.", "search for sites and paths on the learned potential PET-OMAD-S v1.0.0, corrected to the DFT points so far, 2 runs (65 atoms): 175 to 191 s each on 8 vCPUs (AMD EPYC, Intel Xeon).", "PBEsol points that settle a minimum, and its search for lower states, in the DFT code, 2 runs (65 atoms): 34 to 41 s each on one H100.", "PBEsol points that settle a saddle, and its search for lower states, in the DFT code (65 atoms): 73 s on one H100.", "PBEsol single point of a clean slab, with the search for lower states, in the DFT code (64 atoms): 327 s on 16 vCPUs (Intel Xeon).", "PBEsol states of a free atom in the DFT code (1 atoms): 13 s on 8 vCPUs (AMD EPYC).", "PBEsol single points for the adatom's vibrations in the DFT code, 2 runs (65 atoms): 22 to 33 s each on one H100.", "r²SCAN+rVV10 single point of a clean slab, with the search for lower states, in the DFT code (64 atoms): 308 s on 16 vCPUs (AMD EPYC).", "r²SCAN+rVV10 states of a free atom in the DFT code (1 atoms): 31 s on 8 vCPUs (AMD EPYC).", "r²SCAN+rVV10 points that settle a minimum, and its search for lower states, in the DFT code (65 atoms): 55 s on one H100.", "r²SCAN+rVV10 points that settle a saddle, and its search for lower states, in the DFT code (65 atoms): 59 s on one H100.", "RPBE relaxation of a bulk metal in the DFT code (2 atoms): 8 s on 8 vCPUs (AMD EPYC).", "RPBE relaxation of a clean slab, 2 runs (64 atoms): 55 to 390 s each on 16 vCPUs (AMD EPYC, Intel Xeon).", "RPBE single point of a clean slab, with the search for lower states, in the DFT code (64 atoms): 200 s on 16 vCPUs (AMD EPYC).", "RPBE states of a free atom in the DFT code (1 atoms): 13 s on 8 vCPUs (AMD EPYC).", "RPBE points that settle a minimum, and its search for lower states, in the DFT code (65 atoms): 36 s on one H100.", "RPBE points that settle a saddle, and its search for lower states, in the DFT code (65 atoms): 39 s on one H100."]}